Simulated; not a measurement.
{"formula": "HfPoS", "space_group": "P3m1", "property": "relaxed structure and formation energy", "method": {"name": "r²SCAN+rVV10", "program": "our DFT code", "known_error": "On layered crystals in our tests, it missed measured formation enthalpies by 0.08 eV per atom and volumes by 1.9% on average."}, "notes": ["A learned potential took the relaxation's first steps, and DFT finished it. No distortion of lower symmetry was looked for, except any that an order of spins or orbitals brings, so the crystal may be unstable against one.", "The values with spin–orbit coupling rest on a further run, with no atom moved. All the others leave it out. In our tests on six compounds, our DFT code and VASP differed by 0.01 eV per atom on average in the coupling's effect on the formation energy.", "The hull is built from a list of measured and predicted phases of these elements, in the same method. Most of those were relaxed by a learned potential and then loosely by DFT, which in a few left the potential's cell as it was.", "In our tests the cohesive energies of 22 transition metals missed by 0.4 eV per atom on average, and a compound carries its elements' errors in proportion.", "Without spin–orbit coupling, which lowers free atoms of Tl, Pb, Bi and Po, the cohesive energy is too high.", "The density takes Po's mass number as 209.", "The states at the Fermi level are averaged over about 0.1 eV.", "Our list of phases has no other structure of this formula, so none was compared.", "Nearly all the compounds of Po from which the hull is built are copies of like elements' compounds, so a missing competing phase is likelier than usual.", "Polonium has no stable isotope, so this crystal is radioactive."], "values": {"formation_energy_eV_per_atom": -1.205, "energy_above_hull_meV_per_atom": 21, "cohesive_energy_eV_per_atom": 5.27, "band_gap_eV": 0.0, "states_at_fermi_level_per_eV_per_atom": 0.27, "unenhanced_sommerfeld_coefficient_mJ_per_K2_per_mol_of_atoms": 0.64, "density_g_per_cm3": 8.48, "volume_Å3_per_atom": 27.4, "magnetic_order": "none", "formation_energy_with_spin_orbit_eV_per_atom": -1.158, "band_gap_with_spin_orbit_eV": 0.0, "states_at_fermi_level_with_spin_orbit_per_eV_per_atom": 0.33, "dimensions_of_bonding": 2, "is_polar": true, "nearest_neighbours_Å": {"Hf–S": 2.54, "Hf–Po": 2.97}, "neighbours": {"Hf": "3 S at 2.54 Å and 3 Po at 2.97 Å", "Po": "3 Hf at 2.97 Å", "S": "3 Hf at 2.54 Å"}, "shortest_distances_of_other_pairs_Å": {"Hf–Hf": 3.82, "Po–Po": 3.82}, "lowest_mixture_of_other_formulas": [{"formula": "HfPo2", "space_group": "P-3m1", "share_of_atoms": 0.5, "formation_energy_eV_per_atom": -0.645, "structure_is_by_analogy": true}, {"formula": "HfS2", "space_group": "P-3m1", "share_of_atoms": 0.5, "formation_energy_eV_per_atom": -1.806, "structure_is_from": "the Materials Project"}], "energy_above_that_mixture_meV_per_atom": 21}, "structure": {"cell": {"a": 3.821, "c": 6.501}, "sites": [["Hf", "1a", 0, 0, 0], ["Po", "1b", "1/3", "2/3", 0.3068], ["S", "1c", "2/3", "1/3", 0.8057]], "relaxed_in": "r²SCAN+rVV10", "before_relaxation": {"source": "a guess, made by putting other elements into another crystal's structure, with its cell estimated from like compounds, by learned potentials and a fit to DFT's volumes", "space_group": "P3m1", "cell": {"a": 3.86, "c": 6.683}, "sites": [["Hf", "1a", 0, 0, 0], ["Po", "1b", "1/3", "2/3", 0.2952], ["S", "1c", "2/3", "1/3", 0.8185]]}}, "notes_on_the_results": {"notes": ["Through its 3 S, Hf shares corners with 6 Hf (Hf–S–Hf 97°). That count leaves out Po.", "The strongest bonds, judged by their lengths, form layers, and the shortest contact between those is Po–S at 3.92 Å.", "The formation energy is relative to hcp Hf, simple cubic Po and orthorhombic S₈.", "The relaxed crystal is itself among the listed phases, one built by analogy with a form of HfTeS.", "No lower state came from starting with parallel spins.", "It has no gap, as the valence and conduction bands overlap, by at least 0.43 eV.", "With spin–orbit coupling it has no gap, as the valence and conduction bands overlap by at least 0.72 eV. Without it there is none, as they overlap by at least 0.43 eV. The two overlaps come from different k-points, so a change in them needn't all be the coupling's."]}, "run_times": {"relaxation_and_ground_state": ["The learned potential PET-MAD, first guess at the structure, which DFT may not use (3 atoms): 9 s on 4 vCPUs (AMD EPYC).", "Our DFT code, r²SCAN+rVV10 single point, 4 runs (3 atoms): from 14 s (450 k-points, light settings) to 48 s (450 k-points, spin-polarised, light settings) on 4 vCPUs (Intel Xeon), summing to 2.2 min.", "Our DFT code, r²SCAN+rVV10 relaxation (3 atoms, 450 k-points, 15 steps): 4.8 min on 4 vCPUs (Intel Xeon).", "Our DFT code, r²SCAN+rVV10 relaxation (3 atoms, 2,890 k-points, 7 steps): 73 s on 16 vCPUs (Intel Xeon).", "Our DFT code, r²SCAN+rVV10 single point with band energies, 2 runs (3 atoms, 600 k-points): 10 s (bands at 26 k-points) and 21 s (bands at 320 k-points) on 4 vCPUs (AMD EPYC).", "Our DFT code, r²SCAN+rVV10 single point with band energies (3 atoms, 600 k-points, bands at 1,118 k-points): 15 s on 16 vCPUs (AMD EPYC).", "Our DFT code, r²SCAN+rVV10 single point with density of states (3 atoms, 2,025 k-points): 27 s on 4 vCPUs (AMD EPYC).", "Our DFT code, r²SCAN+rVV10+SOC single point with density of states (3 atoms, 2,025 k-points): 30 s on 16 vCPUs (AMD EPYC).", "Our DFT code, r²SCAN+rVV10+SOC single point with band energies (3 atoms, 2,025 k-points, bands at 9 k-points): 58 s on 16 vCPUs (Intel Xeon).", "Together these used 79 vCPU-minutes."]}}